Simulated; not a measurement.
{"formula": "Y4MgS7", "space_group": "Cm", "property": "spin–orbit splittings at the band edges", "method": {"name": "r²SCAN with spin–orbit coupling", "program": "dft", "known_error": "In our tests on 11 semiconductors with no atom heavier than tellurium, r²SCAN's split-off energies were typically 5% under the measured ones (in Carrier and Wei, arXiv:cond-mat/0403409), while its gaps are usually too narrow, and its spin splittings have had only one test against measurement (Sakano et al., arXiv:1205.3005)."}, "notes": ["The bands, and so the gap, were made self-consistent with spin–orbit coupling, with no atom moved.", "Coordinates of k are in the reciprocal axes of the conventional cell.", "The remaining notes are on the crystal's structure and ground state.", "The gap in r²SCAN is typically 20 to 30% too narrow, by our tests."], "structure": {"cell": {"a": 12.589, "b": 3.804, "c": 11.485, "beta": 105.22}, "sites": [["Y", "2a", 0, 0, 0], ["Y", "2a", 0.1176, 0, 0.4375], ["Y", "2a", 0.307, 0, 0.2018], ["Y", "2a", 0.6929, 0, 0.7961], ["Mg", "2a", 0.89, 0, 0.5844], ["S", "2a", 0.0378, 0, 0.7831], ["S", "2a", 0.2718, 0, 0.6515], ["S", "2a", 0.3394, 0, 0.953], ["S", "2a", 0.5048, 0, 0.516], ["S", "2a", 0.6602, 0, 0.0577], ["S", "2a", 0.7479, 0, 0.366], ["S", "2a", 0.9636, 0, 0.2211]], "relaxed_in": "r²SCAN", "starting_structure": "a calculated one from the Materials Project"}, "values": {"r²SCAN_gap_without_the_coupling_eV": 1.35, "r²SCAN_gap_with_the_coupling_eV": 1.34, "valence_top_at": "Γ", "conduction_bottom_at": "zone-boundary point k = (1, 0, 0)", "valence_spin_splitting_meV": 0, "valence_spin_splitting_coefficient_α_eV_Å": "under 0.05", "conduction_spin_splitting_meV": 0, "conduction_spin_splitting_coefficient_α_eV_Å": "under 0.05"}, "ground_state": {"method": "r²SCAN", "program": "dft", "energy_above_hull_meV_per_atom": 24, "magnetic_order": "none"}, "notes_on_the_results": {"notes": ["Without the coupling, neither edge is a threefold level that lies clear of the other bands, so no split-off energy is given.", "Spins at the valence edge: the band's two branches lie within 1 meV of each other. Near Γ they have no splitting that is linear in k, or one with a coefficient under 0.05 eV Å. The fit gives about 0.007, which is too small to be resolved here.", "Spins at the conduction edge: the band's two branches lie within 1 meV of each other. Near the zone-boundary point k = (1, 0, 0) they have no splitting that is linear in k, or one with a coefficient under 0.05 eV Å. The fit gives about 0.005, which is too small to be resolved here."]}, "run_times": {"this_property": ["r²SCAN+SOC single point with band energies (12 atoms, 36 k-points, with a search for the band edges over many further k-points): 34 s on 16 vCPUs (AMD EPYC)."]}}